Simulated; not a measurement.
{"formula": "AsS2", "space_group": "P2_1", "property": "surface energy and band edges", "of": {"face": "(1 1 -1)", "terminations": ["S, with AsS at 0.36 Å beneath it as cut", "S, with AsS at 0.32 Å and 2 S at 1.16 Å beneath it as cut"]}, "method": {"name": "r²SCAN+rVV10 on a slab, with HSE06 for the band edges that are marked so", "program": "our DFT code", "known_error": "In our tests on ten faces, ionisation energies were on average 0.4 eV off in HSE06 and 0.8 in r²SCAN, and up to 1.1 and 1.7 too low (MgO), and seven faces' affinities 0.3 and 0.4 eV off on average, and up to 0.9 and 1.2; the surface energy is untested."}, "notes": ["Layers, chains or molecules can stay where the learned potential left them, with forces under the limit, so the outer atoms' moves are unsure.", "The cut breaks no bond between nearest neighbours.", "The slab's two sides differ, so its energy and stress are their means, and any pair of numbers is in the order of the terminations.", "The slab is bare and stoichiometric. A learned potential (PET-OMat) chose its cut and starting positions, from which r²SCAN+rVV10 relaxed it, with its middle held. A reconstruction may have been missed.", "The remaining notes are on the crystal's structure and ground state.", "The gap in r²SCAN+rVV10 is typically 20 to 30% too narrow, by our tests."], "caution": "The crystal's structure or ground state is in some doubt; see the notes after the results.", "structure": {"cell": {"a": 7.154, "b": 10.007, "c": 7.923, "beta": 106.17}, "sites": [["As", "2a", 0.0354, 0, 0.3759], ["As", "2a", 0.1107, 0.5092, 0.1562], ["As", "2a", 0.2676, 0.2839, 0.9375], ["As", "2a", 0.4055, 0.2906, 0.4684], ["S", "2a", 0.051, 0.2848, 0.6595], ["S", "2a", 0.0532, 0.2877, 0.1117], ["S", "2a", 0.237, 0.9742, 0.6591], ["S", "2a", 0.2692, 0.0007, 0.2194], ["S", "2a", 0.3186, 0.5055, 0.9783], ["S", "2a", 0.3191, 0.5065, 0.4359], ["S", "2a", 0.3616, 0.7884, 0.6858], ["S", "2a", 0.3956, 0.8155, 0.2457]], "relaxed_in": "r²SCAN+rVV10", "starting_structure": "a calculated one from the Materials Project", "slab": {"atoms": 96, "thickness_A": 20.6, "surface_cell": {"a": 9.08, "b": 12.3, "gamma": 108.5}}}, "values": {"mean_surface_energy_J_per_m2": 0.22, "ionisation_energy_eV": [5.67, 5.76], "electron_affinity_eV": [4.24, 4.32], "ionisation_energy_hse06_eV": [5.98, 6.06], "electron_affinity_hse06_eV": [3.92, 4.01], "mean_tensile_surface_stress_averaged_over_directions_N_per_m": 0.0, "outer_atoms_move_out_from_slab_middle_A": [{"S": 0.06}, {"S": 0.04}]}, "ground_state": {"method": "r²SCAN+rVV10", "program": "our DFT code", "energy_above_hull_meV_per_atom": 19, "magnetic_order": "none"}, "notes_on_the_results": {"notes": ["The remaining notes are on the crystal's structure and ground state.", "Only estimates put some other structures of this formula higher, so one may still be lower. They rest partly on a stored DFT result in ABINIT's r²SCAN, shifted by a fit to the scale of our DFT code's r²SCAN+rVV10, and partly on a structure that a learned potential relaxed, and DFT didn't."]}, "run_times": {"this_property": ["The learned potential PET-OMat, first guess at the structure, which DFT may not use (24 atoms): 12 s on 4 vCPUs (AMD EPYC).", "The learned potential PET-OMat, screening and relaxations of candidate slabs, 5 runs: from 68 s (at most 128 atoms, 1 face) to 4.5 min (at most 128 atoms, 14 faces) on 16 vCPUs, summing to 13 min.", "Our DFT code, r²SCAN+rVV10 single point, 20 runs: from 8 s (24 atoms, 3×3×3 k-mesh) to 8.2 min (96 atoms, 6 k-points, cell with vacuum) on 16 vCPUs, summing to 55 min.", "Our DFT code, r²SCAN+rVV10 single point (96 atoms, 30 k-points, cell with vacuum): 17 min on 32 vCPUs (Intel Xeon).", "Our DFT code, r²SCAN+rVV10 relaxation in a fixed cell, 8 runs (cell with vacuum): from 4.7 min (72 atoms, 4 k-points, 5 steps) to 20 min (96 atoms, 4 k-points, 12 steps) on 16 vCPUs, summing to 91 min.", "Our DFT code, r²SCAN+rVV10 single point with band energies, 5 runs: from 12 s (24 atoms, 36 k-points, bands at 1 k-point) to 32 min (144 atoms, 3 k-points, bands at 10 k-points, cell with vacuum) on 16 vCPUs (AMD EPYC), summing to 54 min.", "Our DFT code, r²SCAN+rVV10 single point with band energies (24 atoms, 12 k-points, bands at 1 k-point): 22 s on 4 vCPUs (AMD EPYC).", "Our DFT code, HSE06 single point, 2 runs: 4.7 min (24 atoms, 36 k-points) and 51 min (96 atoms, 2 k-points, cell with vacuum) on 32 vCPUs.", "Our DFT code, HSE06 single point, 2 runs (cell with vacuum): 11 min (72 atoms, 2 k-points) and 40 min (48 atoms, 4 k-points) on 16 vCPUs (AMD EPYC).", "Together these used 109 vCPU-hours.", "These runs were for 5 cuts of its faces together."]}}